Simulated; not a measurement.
{"formula": "CsBa2NpO5", "space_group": "Immm", "property": "relaxed structure and formation energy", "method": {"name": "r²SCAN+U (U = 1 eV on Np)", "program": "dft", "known_error": "On 18 oxides and halides of Np and Pu in our tests, each left out of the fit of its elements' energies, it missed measured formation enthalpies by 0.04 eV per atom on average, but, partly against estimated enthalpies, it put some halides 0.05 to 0.27 too low."}, "notes": ["A learned potential took the relaxation's first steps, and DFT finished it. No distortion of lower symmetry was looked for, except any that an order of spins or orbitals brings, so the crystal may be unstable against one.", "The values with spin–orbit coupling rest on a further run, with no atom moved and the spins started along c. All the others leave it out.", "The hull is built from a list of measured and predicted phases of these elements, in the same method. Most of those were relaxed by a learned potential and then loosely by DFT, which in a few left the potential's cell as it was.", "The energies of the metals with a U, and of O₂, F₂ and Cl₂, each have a shift that is fitted to measured formation enthalpies.", "A label such as O1 counts that element's sites, in the structure's order.", "The formation energy is relative to bcc Cs, bcc Ba, Np's fitted energy and O₂'s fitted energy.", "Our list of phases has no other structure of this formula, so none was compared.", "The moments on neptunium are the spins alone, without the orbital moment, which opposes the spin and is usually as large or larger. The real moments on neptunium, and their order, may be quite different, or they may vanish.", "Neptunium has no stable isotope, so this crystal is radioactive.", "Its gap is called direct or indirect in the zone of the magnetic cell, which is twice as large as the crystal's primitive cell and folds its bands.", "The formation energy isn't corrected for spin–orbit coupling.", "In our tests on NpO₂ and PuO₂, the gap in r²SCAN+U was 0.9 to 1.4 eV too narrow (against the measured gaps in McCleskey et al., J. Appl. Phys. 113, 013515, 2013).", "With spin–orbit coupling a gap in r²SCAN+U is usually too narrow, so it needn't be nearer the real one than the gap without.", "r²SCAN+U can choose the wrong magnetic order, or give one to a crystal that really has none."], "caution": "Some of these results are doubtful; see the notes after them.", "structure": {"cell": {"a": 4.467, "b": 6.689, "c": 12.159}, "sites": [["Cs", "2a", 0, 0, 0], ["Ba", "4j", 0.5, 0, 0.2752], ["Np", "2c", 0.5, 0.5, 0], ["O", "2d", 0.5, 0, 0.5], ["O", "8l", 0, 0.2102, 0.3688]], "relaxed_in": "r²SCAN+U (U = 1 eV on Np)", "before_relaxation": {"source": "a calculated one from the Alexandria database", "space_group": "Immm", "cell": {"a": 4.437, "b": 6.786, "c": 12.334}, "sites": [["Cs", "2a", 0, 0, 0], ["Ba", "4j", 0.5, 0, 0.2754], ["Np", "2c", 0.5, 0.5, 0], ["O", "2d", 0.5, 0, 0.5], ["O", "8l", 0, 0.2099, 0.3703]]}}, "values": {"formation_energy_eV_per_atom": -2.969, "energy_above_hull_meV_per_atom": 0, "band_gap_eV": 1.94, "gap_is_direct": true, "least_direct_gap_eV": 1.94, "density_g_per_cm3": 6.62, "volume_Å3_per_atom": 20.18, "magnetic_order": "antiferromagnetic", "kind_of_order_is_decided_in_this_method": true, "net_moment_μB_per_formula_unit": 0.0, "band_gap_with_spin_orbit_eV": 1.67, "dimensions_of_bonding": 3, "is_polar": false, "nearest_neighbours_Å": {"Np–O": 2.13, "Ba–O": 2.61, "Cs–O": 3.34}, "neighbours": {"Cs": "10 O (2 at 3.34 and 8 at 3.36 Å)", "Ba": "7 O (2 at 2.61, 1 at 2.73 and 4 at 2.87 Å)", "Np": "6 O (4 at 2.13 and 2 at 2.23 Å) [NpO₆ octahedron, angles 83 to 97°]", "O1": "2 Np at 2.23 Å (180° apart), 2 Ba at 2.73 Å and 2 Cs at 3.34 Å", "O2": "1 Np at 2.13 Å, 3 Ba (1 at 2.61 and 2 at 2.87 Å) and 2 Cs at 3.36 Å"}, "shortest_distances_of_other_pairs_Å": {"Ba–Np": 3.53}, "lowest_mixture_of_other_formulas": [{"formula": "Ba3NpO6", "space_group": "P2_1/c", "share_of_atoms": 0.278, "formation_energy_eV_per_atom": -3.19, "structure_is_from": "our own calculations"}, {"formula": "BaNpO3", "space_group": "Pnma", "share_of_atoms": 0.278, "formation_energy_eV_per_atom": -3.444, "structure_is_by_analogy": true}, {"formula": "Cs4NpO5", "space_group": "I4/m", "share_of_atoms": 0.278, "formation_energy_eV_per_atom": -2.3, "structure_is_by_analogy": true}, {"formula": "BaO", "space_group": "Fm-3m", "share_of_atoms": 0.167, "formation_energy_eV_per_atom": -2.833, "structure_is_from": "the Materials Project"}], "energy_above_that_mixture_meV_per_atom": -15}, "notes_on_the_results": {"notes": ["Through its 7 O, Ba shares faces with 2 Np, edges with 6 Ba, and corners with 1 Ba and 2 Np. Through its 6 O, Np shares faces with 4 Ba, and corners with 4 Ba and 2 Np (Np–O–Np 180°). That count leaves out Cs.", "The relaxed crystal is itself among the listed phases, one from Alexandria.", "Occupations of the f shells' natural orbitals, out of 1 for each spin, with U = 1 eV on Np: Np, majority 0.99 × 2, 0.35, 0.28, 0.14, 0.11, 0.09 and minority 0.21, 0.18, 0.14, 0.09, 0.08, 0.05, 0.00. These 5f orbitals are found without spin–orbit coupling, which would mix them, so the real states are combinations of them.", "The electrons with a U may settle in several states, and this is the lowest that a search found in this cell."]}, "run_times": {"relaxation_and_ground_state": ["The learned potential PET-OMat, first guess at the structure, which DFT may not use (9 atoms): 10 s on 4 vCPUs (Intel Xeon).", "r²SCAN+U single point, 15 runs: from 9 s (9 atoms, 48 k-points, light settings) to 82 s (9 atoms, 240 k-points, spin-polarised) on 4 vCPUs (Intel Xeon), summing to 9.2 min.", "r²SCAN+U single point, 2 runs (spin-polarised): 21 s (18 atoms, 120 k-points) and 22 s (9 atoms, 48 k-points) on 16 vCPUs.", "r²SCAN+U search for the lowest filling of the orbitals, 2 runs (spin-polarised, light settings): 25 s (18 atoms, 12 k-points) and 41 s (9 atoms, 16 k-points) on 4 vCPUs (Intel Xeon).", "r²SCAN+U relaxation (9 atoms, 48 k-points, spin-polarised, 8 steps): 3.0 min on 4 vCPUs (Intel Xeon).", "r²SCAN+U single point with band energies, 3 runs (18 atoms, spin-polarised): from 19 s (120 k-points, bands at 10 k-points) to 79 s (120 k-points, bands at 62 k-points) on 16 vCPUs, summing to 2.1 min.", "r²SCAN+U+SOC single point with band energies, 2 runs (18 atoms, 18 k-points): 3.1 min (bands at 12 k-points) and 9.7 min (with a search for the band edges over many further k-points) on 16 vCPUs (Intel Xeon).", "Together these used 5.1 vCPU-hours."]}}